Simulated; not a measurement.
{"material": "amorphous SiO₂/largely crystalline HfO₂ with an oxide layer of 75% Nb and 25% Mo", "family": "dipole layers between amorphous silica and largely crystalline hafnia", "design": {"dopant": "Mo", "codopant": "Nb", "share": 75}, "added_cations_1e14_per_cm2": {"Mo": 1.81, "Nb": 5.44}, "method": "Learned potentials made this structure. NEP89 quenched the two films, and PET-MAD relaxed them, and then, with every mass set to 25 u, melted the middle of the stack at 5000 K, held it at 3200 K for 4.5 ps, cooled it to 1400 K in 9 ps and then to 100 K, and relaxed it. r²SCAN at 500 eV (PAW, Γ point, dipole correction) then relaxed it for up to 12 steps, towards 0.12 eV/Å. Atoms tagged 0 stayed where the potentials put them, and those tagged 2 moved as one body. The undoped stacks' and crystalline oxides' values were calculated beforehand in the DFT code, with the same PAW files. A threshold shift is the vacuum step of a blank, which is the same stack with a layer of HfO₂, less this stack's.", "check_against_measurements": "This method missed its check: for six elements, differences between mean shifts were 0.32 V off, where 0.25 was allowed and predicting no change gives 0.44. That supports a large change's direction, and not its size. The other quantities are unchecked. No measured shift was compared for Mo. No measured shift was compared for Nb.", "limits": "There is no silicon channel, gate metal or fixed charge, and the layer was put at the interface by hand. The potentials have no explicit long-range electrostatics. PET-MAD's energies favour large dipoles more than r²SCAN's do, so it probably exaggerates differences between layers. The slab's free faces can set its gap. The melt's height is fixed by an assumed volume for each oxide, which the added thickness mostly repeats.", "note": "This is one small glass. Its step scatters from glass to glass by 0.6 to 1.2 V, depending on the layer, so only the mean of many is a prediction. A state's shares are as the DFT code divides it among the atoms, and another division would give other shares.", "zero_of_the_shifts": "The blank only adds HfO₂ to HfO₂, which should shift nothing, yet its vacuum step lies 0.26 ± 0.05 V from that of the stack with no layer, for an unknown cause. So the zero of these shifts is unsure by about that much, and those from the blank were mostly more negative than the measured ones. This layer's mean shift is negative from the blank and positive from the stack with no layer, so the calculation doesn't show which way it moves a threshold.", "threshold_shift_of_all_cells_V": {"mean": -0.178, "standard_error": 0.065, "cells": 124, "mean_from_the_stack_with_no_layer": 0.084}, "r2SCAN": {"vacuum_step_hafnia_less_silica_eV": -0.913, "slab_gap_eV": 2.925, "highest_filled_state_shares": {"O": 0.93, "Si": 0.0, "Hf": 0.07, "Nb": 0.0, "Mo": 0.0}, "lowest_empty_state_shares": {"O": 0.32, "Si": 0.0, "Hf": 0.02, "Nb": 0.54, "Mo": 0.12}, "threshold_shift_V": -0.548, "largest_force_left_eV_per_angstrom": 0.085, "dopants": {"Mo": {"effective_coordination_number": 4.0, "oxygen_bond_angstrom": 1.793, "share_of_its_oxygens_on_Si": 0.0, "share_of_its_oxygens_on_Hf": 0.56}, "Nb": {"effective_coordination_number": 4.98, "oxygen_bond_angstrom": 1.93, "share_of_its_oxygens_on_Si": 0.17, "share_of_its_oxygens_on_Hf": 0.46}}, "Si_O_Si_bridges": 46, "oxygens_on_one_Si": 4, "O_O_bonds": 0}, "structure_from_the_learned_potentials": {"cell_angstrom": [10.5, 10.5, 30.0], "elements": "O Si O O O O O O O O O O O Si Si Si O O Si Si O O O O Si Si O Si Si O Si O Si O O O O Si O Si Si O O O Si O O O O O Si O O O O O O O Si O Si O Si O O Si Si Si Si O O O Hf O O Hf Hf O O O O O O O O O O O O Hf O O O Hf O Hf O O O O O O Hf O Hf O O Hf Hf Hf O O Hf O O O Hf Hf O O O O Hf O Hf Hf O Hf O Hf O Hf O O Hf Hf O O O Hf O O O Hf O Nb O O O Nb O O O O O Mo O O O O Nb Nb Nb O O Mo O O O Nb O O O", "tags": "01100111000100001100110111110001100100111000001010010110000111100011001111121122222111212221111211212221112211212222112211212122112221122211121211111111111111111111111111111", "positions_angstrom": [[9.02, 7.674, 6.053], [8.281, 7.812, 12.161], [3.176, 7.032, 10.68], [6.569, 7.898, 8.663], [5.704, 0.952, 7.704], [3.329, 8.833, 12.444], [7.23, 6.624, 12.423], [2.677, 1.863, 9.501], [7.184, 9.766, 6.115], [5.627, 4.313, 5.487], [6.888, 3.154, 7.371], [6.986, 3.462, 17.598], [9.786, 10.264, 6.012], [10.114, 6.482, 6.391], [3.222, 9.884, 6.333], [6.782, 3.162, 5.743], [9.74, 7.46, 12.822], [1.88, 6.722, 13.033], [4.653, 4.762, 6.752], [9.652, 3.538, 6.027], [5.702, 6.041, 10.382], [1.343, 3.353, 11.189], [3.261, 10.345, 7.885], [5.761, 2.286, 9.749], [5.873, 5.836, 11.986], [2.345, 6.104, 9.68], [2.065, 9.931, 10.247], [0.329, 6.344, 13.336], [9.175, 4.836, 8.649], [6.327, 1.685, 5.253], [5.993, 0.391, 6.18], [6.974, 10.314, 9.981], [3.109, 10.129, 11.502], [0.166, 2.249, 5.886], [3.303, 5.57, 6.328], [10.383, 4.972, 12.603], [5.41, 5.811, 7.718], [2.508, 6.942, 6.745], [4.514, 0.066, 10.821], [5.292, 2.855, 12.539], [7.648, 8.954, 9.343], [2.224, 7.022, 8.337], [3.272, 8.268, 6.252], [9.987, 6.098, 7.983], [8.67, 9.215, 6.543], [1.891, 0.118, 5.712], [8.382, 8.193, 10.591], [4.352, 3.371, 7.589], [6.681, 8.558, 17.331], [10.084, 5.055, 5.58], [0.534, 0.724, 6.415], [9.577, 4.223, 10.098], [1.067, 7.062, 6.033], [2.467, 0.709, 12.53], [6.048, 4.282, 12.375], [8.748, 9.251, 8.165], [8.274, 3.358, 5.171], [9.363, 3.619, 7.61], [5.638, 2.512, 8.177], [2.987, 4.585, 9.614], [5.904, 0.874, 10.613], [4.572, 6.466, 12.754], [0.292, 4.567, 11.092], [4.597, 10.316, 5.613], [0.81, 0.624, 8.044], [6.348, 6.304, 8.918], [2.789, 3.167, 10.466], [3.228, 7.234, 12.272], [2.168, 0.381, 8.934], [7.698, 5.417, 8.913], [7.826, 9.143, 13.009], [0.911, 5.903, 10.398], [3.747, 7.835, 19.536], [0.249, 8.902, 21.14], [7.354, 8.873, 21.159], [1.993, 0.84, 24.396], [1.891, 10.434, 20.725], [2.086, 6.572, 19.221], [3.742, 7.238, 24.828], [3.742, 10.045, 24.768], [7.241, 10.047, 24.776], [7.244, 1.989, 24.827], [3.743, 4.796, 24.774], [7.346, 0.898, 20.91], [7.207, 3.735, 21.079], [3.757, 6.311, 21.011], [8.983, 4.842, 22.82], [6.646, 0.718, 17.873], [8.992, 7.564, 23.012], [8.992, 0.842, 24.398], [5.491, 10.09, 22.815], [3.459, 1.114, 20.582], [2.524, 2.385, 14.84], [5.332, 0.272, 20.851], [0.209, 1.02, 20.965], [1.993, 6.09, 24.401], [9.011, 8.451, 15.652], [0.155, 6.277, 20.825], [8.982, 10.091, 22.814], [5.5, 1.952, 19.723], [7.24, 4.798, 24.782], [5.492, 4.842, 22.819], [5.494, 0.841, 24.4], [4.839, 4.33, 19.011], [5.437, 5.183, 20.604], [3.679, 9.072, 21.173], [3.742, 1.986, 24.826], [0.243, 3.427, 23.3], [0.231, 2.423, 19.348], [2.131, 4.987, 20.701], [1.99, 4.838, 22.818], [9.073, 1.077, 19.045], [3.744, 8.676, 23.297], [1.993, 2.312, 23.009], [5.493, 7.563, 23.015], [1.99, 10.087, 22.813], [3.794, 2.655, 18.922], [8.991, 4.924, 20.751], [0.24, 10.046, 24.766], [0.244, 7.238, 24.826], [0.063, 10.122, 13.502], [9.051, 3.644, 19.264], [0.243, 8.675, 23.296], [10.493, 2.826, 17.245], [7.243, 3.432, 23.303], [9.034, 10.252, 20.658], [7.244, 7.24, 24.829], [3.743, 3.427, 23.3], [0.3, 3.72, 21.15], [7.444, 2.284, 19.327], [0.244, 1.987, 24.825], [8.991, 6.092, 24.403], [5.495, 2.314, 23.014], [1.887, 9.017, 19.24], [7.119, 7.973, 19.388], [5.494, 6.091, 24.404], [8.993, 2.315, 23.012], [0.242, 4.796, 24.771], [5.487, 9.43, 19.393], [2.111, 10.052, 17.317], [3.724, 3.758, 21.202], [1.993, 7.561, 23.011], [4.176, 3.103, 16.858], [7.242, 8.681, 23.3], [5.386, 0.068, 15.627], [10.028, 7.078, 16.495], [0.824, 8.294, 17.046], [7.546, 6.216, 20.312], [2.804, 10.452, 15.333], [4.116, 1.798, 15.635], [10.068, 6.354, 18.262], [3.852, 0.821, 17.578], [1.515, 0.908, 18.71], [0.177, 2.297, 14.176], [8.343, 0.781, 15.217], [7.347, 4.556, 16.243], [9.132, 8.647, 19.196], [0.199, 6.187, 14.963], [3.917, 2.999, 11.632], [3.842, 8.819, 17.549], [1.549, 0.841, 14.207], [8.981, 9.786, 14.367], [0.411, 7.606, 19.509], [0.447, 0.448, 15.989], [8.21, 6.101, 16.61], [5.566, 9.948, 17.291], [5.962, 4.956, 15.378], [8.477, 3.547, 15.242], [5.054, 2.49, 14.098], [9.768, 2.103, 15.76], [6.229, 1.592, 12.033], [5.447, 6.843, 19.232], [1.971, 3.592, 19.2]]}, "structure_after_r2SCAN": {"cell_angstrom": [10.5, 10.5, 30.0], "elements": "O Si O O O O O O O O O O O Si Si Si O O Si Si O O O O Si Si O Si Si O Si O Si O O O O Si O Si Si O O O Si O O O O O Si O O O O O O O Si O Si O Si O O Si Si Si Si O O O Hf O O Hf Hf O O O O O O O O O O O O Hf O O O Hf O Hf O O O O O O Hf O Hf O O Hf Hf Hf O O Hf O O O Hf Hf O O O O Hf O Hf Hf O Hf O Hf O Hf O O Hf Hf O O O Hf O O O Hf O Nb O O O Nb O O O O O Mo O O O O Nb Nb Nb O O Mo O O O Nb O O O", "tags": "01100111000100001100110111110001100100111000001010010110000111100011001111121122222111212221111211212221112211212222112211212122112221122211121211111111111111111111111111111", "positions_angstrom": [[9.02, 7.674, 6.053], [8.287, 7.897, 12.133], [3.184, 7.06, 10.674], [6.569, 7.898, 8.663], [5.704, 0.952, 7.704], [3.353, 8.893, 12.436], [7.253, 6.697, 12.432], [2.644, 1.876, 9.511], [7.184, 9.766, 6.115], [5.627, 4.313, 5.487], [6.888, 3.154, 7.371], [6.73, 3.953, 17.289], [9.786, 10.264, 6.012], [10.114, 6.482, 6.391], [3.222, 9.884, 6.333], [6.782, 3.162, 5.743], [9.761, 7.612, 12.777], [1.891, 6.809, 13.012], [4.653, 4.762, 6.752], [9.652, 3.538, 6.027], [5.698, 6.105, 10.375], [1.349, 3.422, 11.228], [3.261, 10.345, 7.885], [5.793, 2.292, 9.742], [5.904, 5.909, 11.971], [2.344, 6.129, 9.687], [2.072, 9.912, 10.224], [0.331, 6.492, 13.319], [9.175, 4.836, 8.649], [6.327, 1.685, 5.253], [5.993, 0.391, 6.18], [6.975, 10.317, 9.989], [3.101, 10.166, 11.48], [0.166, 2.249, 5.886], [3.303, 5.57, 6.328], [10.367, 5.113, 12.603], [5.41, 5.811, 7.718], [2.508, 6.942, 6.745], [4.509, 0.102, 10.8], [5.321, 2.957, 12.464], [7.641, 8.959, 9.334], [2.224, 7.022, 8.337], [3.272, 8.268, 6.252], [9.987, 6.098, 7.983], [8.67, 9.215, 6.543], [1.891, 0.118, 5.712], [8.396, 8.186, 10.55], [4.352, 3.371, 7.589], [6.477, 9.042, 17.108], [10.084, 5.055, 5.58], [0.534, 0.724, 6.415], [9.592, 4.245, 10.104], [1.067, 7.062, 6.033], [2.414, 0.793, 12.411], [6.132, 4.342, 12.257], [8.748, 9.251, 8.165], [8.274, 3.358, 5.171], [9.363, 3.619, 7.61], [5.638, 2.512, 8.177], [2.957, 4.605, 9.582], [5.91, 0.887, 10.619], [4.592, 6.515, 12.73], [0.284, 4.635, 11.115], [4.597, 10.316, 5.613], [0.81, 0.624, 8.044], [6.348, 6.304, 8.918], [2.769, 3.201, 10.453], [3.25, 7.292, 12.262], [2.168, 0.381, 8.934], [7.698, 5.417, 8.913], [7.77, 9.265, 12.877], [0.91, 5.949, 10.397], [3.512, 8.408, 19.31], [0.017, 9.527, 20.888], [7.102, 9.508, 20.901], [1.758, 1.479, 24.137], [1.673, 11.063, 20.491], [1.817, 7.159, 18.989], [3.507, 7.877, 24.568], [3.507, 10.684, 24.509], [7.006, 10.686, 24.517], [7.009, 2.628, 24.567], [3.507, 5.435, 24.514], [7.112, 1.52, 20.657], [6.979, 4.34, 20.801], [3.51, 6.898, 20.757], [8.747, 5.482, 22.561], [6.446, 1.225, 17.592], [8.756, 8.203, 22.753], [8.756, 1.481, 24.139], [5.256, 10.73, 22.555], [3.235, 1.726, 20.33], [2.399, 2.79, 14.334], [5.111, 0.857, 20.579], [-0.018, 1.644, 20.689], [1.758, 6.729, 24.141], [8.94, 8.813, 15.474], [-0.085, 6.909, 20.612], [8.746, 10.73, 22.555], [5.27, 2.515, 19.419], [7.005, 5.437, 24.522], [5.256, 5.481, 22.56], [5.258, 1.48, 24.14], [4.623, 4.901, 18.725], [5.201, 5.756, 20.339], [3.46, 9.693, 20.923], [3.507, 2.625, 24.567], [0.008, 4.066, 23.041], [-0.002, 3.016, 19.068], [1.88, 5.593, 20.441], [1.755, 5.477, 22.558], [8.836, 1.658, 18.782], [3.509, 9.315, 23.038], [1.758, 2.951, 22.749], [5.257, 8.202, 22.755], [1.755, 10.726, 22.554], [3.557, 3.236, 18.658], [8.77, 5.529, 20.47], [0.005, 10.685, 24.506], [0.008, 7.877, 24.567], [-0.09, 10.476, 13.208], [8.815, 4.23, 18.977], [0.008, 9.314, 23.037], [10.205, 3.276, 16.916], [7.007, 4.071, 23.044], [8.791, 10.872, 20.404], [7.009, 7.879, 24.569], [3.508, 4.066, 23.041], [0.061, 4.34, 20.875], [7.21, 2.871, 19.065], [0.009, 2.626, 24.566], [8.756, 6.732, 24.144], [5.26, 2.953, 22.755], [1.672, 9.614, 19.044], [6.891, 8.549, 19.158], [5.258, 6.73, 24.145], [8.757, 2.954, 22.753], [0.006, 5.436, 24.512], [5.244, 9.995, 19.134], [1.889, 10.547, 17.122], [3.492, 4.369, 20.926], [1.757, 8.2, 22.751], [3.755, 3.606, 16.572], [7.007, 9.32, 23.041], [5.117, 0.487, 15.383], [9.878, 7.429, 16.363], [0.6, 8.725, 16.984], [7.324, 6.823, 20.09], [2.587, 10.96, 15.179], [3.85, 2.229, 15.418], [9.692, 6.878, 18.155], [3.67, 1.31, 17.365], [1.296, 1.492, 18.42], [-0.045, 2.656, 13.904], [8.125, 1.102, 14.911], [7.129, 4.946, 15.878], [8.901, 9.264, 18.966], [0.19, 6.441, 14.948], [3.945, 3.068, 11.567], [3.597, 9.314, 17.324], [1.348, 1.237, 13.945], [8.877, 10.116, 14.156], [0.161, 8.239, 19.292], [0.196, 0.831, 15.692], [8.104, 6.419, 16.227], [5.361, 10.441, 17.05], [5.734, 5.416, 15.07], [8.174, 3.857, 14.866], [5.049, 2.796, 14.043], [9.5, 2.488, 15.46], [6.207, 1.628, 12.04], [5.221, 7.423, 19.028], [1.727, 4.185, 18.932]]}, "run_times": ["melt and quench of 2 cells with the learned potential PET-MAD, 64 runs (173 atoms): 2,499 to 8,274 s each on 4 vCPUs (AMD EPYC, Intel Xeon).", "r²SCAN relaxation, 127 runs (173 atoms): 129 to 1,338 s each on 16 vCPUs (AMD EPYC, Intel Xeon).", "HSE06 single point, 4 runs (173 atoms): 445 to 1,099 s each on 16 vCPUs (AMD EPYC, Intel Xeon)."]}